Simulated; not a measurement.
{"formula": "TeO2", "space_group": "P4_12_12", "property": "vacancy", "of": {"defect": "Te vacancy", "charge": 0}, "method": {"name": "r²SCAN supercell, relaxed in a fixed cell", "program": "dft", "known_error": "In 25 pure metals the vacancy's energy was 0.3 eV from the measured one on average and up to 1.1 eV off, and five vacancies other than O's in compounds with a gap were 0.2 to 1.1 eV too low; no alloy or metallic compound was checked, and of magnetic compounds only two oxides, whose O vacancies were 0.3 and 0.9 eV too high."}, "notes": ["Those differ slightly, which adds to the error of any difference between the runs, and can by itself fail a check.", "It is in a supercell of 72 atoms that repeats every 10.3 Å.", "In the compound the chemical potential of Te is at most its element's, and wherever it is lower, the vacancy costs less by as much.", "Only the neutral defect was calculated, though in a crystal with a gap a charged one may cost less.", "The values leave out spin–orbit coupling.", "The remaining notes are on the crystal's structure and ground state.", "The gap in r²SCAN is typically 20 to 30% too narrow, by our tests."], "values": {"formation_energy_with_its_atom_put_in_its_element_eV": 5.46, "the_same_with_no_atom_moved_eV": 9.5, "element_as": "trigonal Te (space group P3_121)", "change_of_net_moment_muB": 2.0}, "structure": {"cell": {"a": 4.845, "c": 7.704}, "sites": [["Te", "4a", 0.0299, 0.0299, 0], ["O", "8b", 0.1389, 0.262, 0.184]], "relaxed_in": "r²SCAN", "starting_structure": "a calculated one from the Materials Project"}, "ground_state": {"method": "r²SCAN", "program": "dft", "energy_above_hull_meV_per_atom": 0, "magnetic_order": "none"}, "notes_on_the_results": {"notes": ["Relaxing moves the nearest atoms: 4 O by between 1.05 Å inwards and 0.25 Å outwards. The distances that shorten by 0.4 Å or more, to under 3.6 Å, are 1 O–O from 2.96 to 1.20 Å, 1 O–Te from 2.93 to 2.53 Å and 1 O–Te from 3.97 to 3.46 Å.", "The crystal's gap in r²SCAN is 3.43 eV, and the vacancy leaves 1.0 empty states in it, about 2.0 eV above the valence band, and 1.0 empty states in it, about 2.4 eV above the valence band. Further empty levels lie down to about 0.1 eV under the conduction band, and its filled levels lie up to about 0.2 eV above the valence band.", "A learned potential (PET-OMat) gave DFT its first guess. It also pushed the atoms around this vacancy to look for other minima, and found seven low ones. One of those led DFT to the form that counts. Such a search can miss a still lower one. Six further starting structures for DFT had a new bond or two between the vacancy's anions. Those gave no clearly lower form. Also relaxed: the same site from its first guess, 0.48 eV higher (its largest move is O's 1.19 Å and its shortest new contact is O–Te at 1.84 Å); the same site from another pushed guess, 0.64 eV higher (its largest move is O's 1.25 Å, its shortest new contact is O–O at 1.44 Å and its highest filled level lies about 0.4 eV above the valence band); the same site from another pushed guess, 0.66 eV higher (its largest move is O's 1.29 Å and its shortest new contact is O–O at 1.44 Å); the same site from a starting structure with bonded anions, 0.73 eV higher; the same site from another pushed guess, 0.98 eV higher; the same site from a starting structure with bonded anions, 1.29 eV higher; the same site from another pushed guess, 1.64 eV higher; the same site from a starting structure with bonded anions, 3.75 eV higher.", "The remaining notes are on the crystal's structure and ground state.", "The crystal's relaxation began in space group P2_12_12_1 with 12 atoms in the primitive cell, and ended within 0.03 Å of the higher symmetry of space group P4_12_12."]}, "run_times": {"this_property": ["The learned potential PET-OMat, relaxations of a supercell with a vacancy (71 atoms, 1 defect position): 1.9 min on 16 vCPUs (Intel Xeon).", "r²SCAN relaxation in a fixed cell, 18 runs (9 k-points): from 53 s (72 atoms, 6 steps) to 2.5 min (71 atoms, 18 steps) on 16 vCPUs (AMD EPYC), summing to 30 min.", "r²SCAN single point, 29 runs (71 atoms, spin-polarised): from 42 s to 2.8 min (both of those: 9 k-points) on 16 vCPUs (AMD EPYC), summing to 29 min.", "r²SCAN single point, 2 runs (12 atoms): 6 s (54 k-points) and 14 s (108 k-points) on 4 vCPUs (AMD EPYC).", "r²SCAN single point, 2 runs (71 atoms, 9 k-points, spin-polarised): 2.2 to 2.3 min each on 16 vCPUs (AMD EPYC).", "Together these used 17 vCPU-hours.", "Its runs, timed or not, include those on the perfect crystal, but not any shared ones behind its element's energy."]}}